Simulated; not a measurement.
{"formula": "TaNb4Mo5", "space_group": "P4/mmm", "property": "electric field gradients and quadrupole couplings", "method": {"name": "r²SCAN", "program": "dft", "known_error": "In our tests on 74 crystals, 83 quadrupole couplings of various elements lay typically 10% from the measured ones, and within 25% four times in five, though small ones can be far off."}, "notes": ["Spin–orbit coupling is left out, which can move the gradients at and beside Ta. In our tests it moved some heavy elements' by next to nothing, and Bi's in Bi₂Se₃ by over half."], "caution": "Some of these results are doubtful; see the notes after them.", "structure": {"cell": {"a": 3.217, "c": 16.087}, "sites": [["Ta", "1a", 0, 0, 0], ["Nb", "2g", 0, 0, 0.1998], ["Nb", "2g", 0, 0, 0.4], ["Mo", "1d", 0.5, 0.5, 0.5], ["Mo", "2h", 0.5, 0.5, 0.1001], ["Mo", "2h", 0.5, 0.5, 0.3]], "relaxed_in": "r²SCAN", "starting_structure": "a calculated one from the Alexandria database"}, "values": {"sites": null}, "ground_state": {"method": "r²SCAN", "program": "dft", "energy_above_hull_meV_per_atom": 2, "magnetic_order": "none"}, "notes_on_the_results": {"notes": ["The gradients are for atoms at rest. Vzz is the tensor's principal value of largest size, in 10²¹ V/m², and η its asymmetry. C_Q is the size of eQVzz/h, for ⁹³Nb, which has spin 9/2 and Q = −320 mb (Stone, IAEA, INDC(NDS)-0833, 2021). A site's number counts its element's sites in the structure's order. None is given as a value, since a gradient at Nb didn't settle.", "The gradient at Nb1 didn't settle, since its Vzz of about −0.17 changes by 0.20 on a coarser mesh of k-points.", "The gradient at Nb2 didn't settle, since its Vzz of about +0.01 changes by 0.19 on a coarser mesh of k-points.", "Vzz at other sites: Ta +0.44, Mo1 +0.15, Mo2 +0.12, Mo3 −0.10. Vzz at Ta and Mo is unsure, since it changes much with the k-points.", "At another element's site that isn't called unsure, a coarser mesh of k-points may change the gradient by up to a quarter, or by 0.04 × 10²¹ V/m² where it is small."]}, "run_times": {"this_property": ["r²SCAN single point with electric field gradients, 2 runs (10 atoms): 9 s (1,176 k-points) and 15 s (2,400 k-points) on 16 vCPUs (AMD EPYC)."]}}